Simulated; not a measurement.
{"formula": "La5RhGa2", "space_group": "Pbam", "property": "plasma frequency and Fermi velocity", "method": {"name": "r²SCAN", "program": "The DFT code and BoltzTraP2 26.3.1", "known_error": "In our tests on 28 metals, its plasma frequencies missed the measured ones by 13% in the median and were mostly too high, most of all in the magnets Fe and FeSn, at 1.7 and 2.6 times the measured."}, "notes": ["BoltzTraP2 interpolated the bands from 548 irreducible k-points. The sums over the Fermi surface are at 300 K, without spin–orbit coupling. The plasma frequency is Drude's, unscreened. All electrons are taken to have one mean free path λ, which isn't calculated. Correlations that make electrons heavier are left out."], "structure": {"cell": {"a": 8.054, "b": 12.255, "c": 4.802}, "sites": [["La", "2a", 0, 0, 0], ["La", "4g", 0.1409, 0.2961, 0], ["La", "4h", 0.1889, 0.5773, 0.5], ["Rh", "2c", 0, 0.5, 0], ["Ga", "4h", 0.0747, 0.8329, 0.5]], "relaxed_in": "r²SCAN", "starting_structure": "a calculated one from the Alexandria database"}, "values": {"plasma_frequency_eV": 1.89, "rms_fermi_velocity_1e5_m_per_s": 2.16, "resistivity_times_mean_free_path_1e-16_ohm_m2": 31.6, "lowest_plasma_frequency_eV": 1.79, "highest_plasma_frequency_eV": 2.02, "resistivity_times_mean_free_path_along_best_axis_1e-16_ohm_m2": 29.5, "resistivity_times_mean_free_path_along_worst_axis_1e-16_ohm_m2": 34.5}, "ground_state": {"method": "r²SCAN", "program": "dft", "energy_above_hull_meV_per_atom": 6, "magnetic_order": "none"}, "notes_on_the_results": {"notes": ["The plasma frequency is 2.02 eV along b, 1.85 along c and 1.79 along a, with a root mean square of 1.89. On their own k-mesh, these sums have 0.87 states per eV and atom at the Fermi level.", "The resistivity times λ is 29.5 × 10⁻¹⁶ Ω m² along b, 31.3 along c and 34.5 along a, with a harmonic mean of 31.6."]}, "run_times": {"this_property": ["r²SCAN single point with band energies, 7 runs (16 atoms, 96 k-points): from 18 s (bands at 40 k-points) to 74 s (bands at 320 k-points) on 16 vCPUs (AMD EPYC), summing to 6.2 min.", "BoltzTraP2, band interpolation and Boltzmann transport, 4 runs (16 atoms, 12 bands): from 3 s (40 irreducible k-points) to 5 s (548 irreducible k-points) on 4 vCPUs (AMD EPYC), summing to 15 s.", "Together these used 1.7 vCPU-hours."]}}